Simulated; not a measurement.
{"formula": "Mg2TiRh4Sn", "space_group": "P4/mmm", "property": "orbital make-up of the electronic states", "method": {"name": "r²SCAN, with Löwdin's projections of the states", "program": "our DFT code", "known_error": "In our tests on 61 crystals, our DFT code and VASP agreed within 0.05 eV on a centre and 1 point on a share nine times in ten, but another choice of orbitals often changes a share by 10 to 60% of itself, and typically moves a centre by 0.1 eV, or by 0.3 for an early metal's d and 0.7 for a metal's p."}, "notes": ["Our DFT code projects the states on free atoms' orbitals, made orthogonal by Löwdin's method, and our own script averages over energy, so counts and shares are approximate.", "A shell's centre is the mean energy of the middle 80% of its filled states, over all its element's atoms, and its marks are the means around their 10% and 90% points. Its count includes its share of the bonds, so a formally empty shell has one too.", "Energies are from the Fermi level, and states are counted down to −12 eV, or −17 for Ti 3d, Sn 5s and Sn 5p. A shell may have gaps between its marks, so its centre is a mean and needn't be a level. Weight in a distant band can pull a mark far out, and the centre too.", "Densities of states are of both spins, and are converged to about 5%, except beside narrow peaks and in dips. Those at the Fermi level are averaged over about 0.1 eV, so beside a steep edge they take in its tail.", "The rest of the states lies in shells that aren't named, such as most elements' outer s, or in no orbital, as between the atoms. Most metals' empty p shells aren't projected on, so their neighbours' counts and shares take in part of that weight.", "These states are calculated without spin–orbit coupling, which would split Sn 5p."], "structure": {"cell": {"a": 4.359, "c": 6.314}, "sites": [["Mg", "1a", 0, 0, 0], ["Mg", "1d", 0.5, 0.5, 0.5], ["Ti", "1b", 0, 0, 0.5], ["Rh", "4i", 0, 0.5, 0.2571], ["Sn", "1c", 0.5, 0.5, 0]], "relaxed_in": "r²SCAN", "starting_structure": "a calculated one from the Open Quantum Materials Database"}, "values": {"filled_shells": {"Ti 3d": {"electrons_per_atom": 2.7, "centre_eV": -2.92, "lower_mark_eV": -4.5, "upper_mark_eV": -0.8}, "Rh 4d": {"electrons_per_atom": 8.6, "centre_eV": -2.98, "lower_mark_eV": -4.7, "upper_mark_eV": -1.6}, "Sn 5s": {"electrons_per_atom": 1.3, "centre_eV": -8.93, "lower_mark_eV": -10.0, "upper_mark_eV": -4.1}, "Sn 5p": {"electrons_per_atom": 3.0, "centre_eV": -4.37, "lower_mark_eV": -6.3, "upper_mark_eV": -1.4}}, "states_at_the_fermi_level_per_eV_per_atom": 0.27, "mean_states_per_eV_per_atom_in_ranges_from_the_fermi_level": {"−1.5 to 0 eV": 0.32, "−0.3 to 0 eV": 0.22, "0 to 0.3 eV": 0.35, "0 to 1.5 eV": 0.77}, "shares_at_the_fermi_level_percent": {"Rh 4d": 52, "Ti 3d": 23, "Sn 5p": 10, "Sn 5s": 1, "the rest": 15}, "states_at_the_fermi_level_per_eV_per_atom_of_its_element": {"Ti 3d": 0.49, "Rh 4d": 0.28, "Sn 5s": 0.017, "Sn 5p": 0.22}}, "ground_state": {"method": "r²SCAN", "program": "our DFT code", "energy_above_hull_meV_per_atom": 3, "magnetic_order": "none"}, "notes_on_the_results": {"notes": ["Within 1.5 eV of the Fermi level the density of states, per eV and atom and averaged over about 0.1 eV, is highest (1.05) at +1.30 eV. Within 1.5 eV of the Fermi level it is lowest (0.17) at −0.35 eV."]}, "run_times": {"this_property": ["Our DFT code, r²SCAN single point with density of states (8 atoms, 384 k-points, 2,475-point k-mesh for the density of states): 13 s on 16 vCPUs (AMD EPYC)."]}}